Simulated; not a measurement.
{"formula": "TiTaNb6", "space_group": "Amm2", "property": "plasma frequency and Fermi velocity", "method": {"name": "r²SCAN", "program": "The DFT code and BoltzTraP2 26.3.1", "known_error": "In our tests on 28 metals, its plasma frequencies missed the measured ones by 13% in the median and were mostly too high, most of all in the magnets Fe and FeSn, at 1.7 and 2.6 times the measured."}, "notes": ["BoltzTraP2 interpolated the bands from 1658 irreducible k-points. The sums over the Fermi surface are at 300 K, without spin–orbit coupling. The plasma frequency is Drude's, unscreened. All electrons are taken to have one mean free path λ, which isn't calculated. Correlations that make electrons heavier are left out.", "These are the figures of the magnetic order that is given, and can change much with that order."], "caution": "The crystal's structure or ground state is in some doubt; see the notes after the results.", "values": {"plasma_frequency_eV": 5.9, "rms_fermi_velocity_1e5_m_per_s": 4.17, "resistivity_times_mean_free_path_1e-16_ohm_m2": 6.5, "lowest_plasma_frequency_eV": 5.32, "highest_plasma_frequency_eV": 6.72, "resistivity_times_mean_free_path_along_best_axis_1e-16_ohm_m2": 5.0, "resistivity_times_mean_free_path_along_worst_axis_1e-16_ohm_m2": 7.73, "spin_polarisation_of_current_percent": 8}, "structure": {"cell": {"a": 4.612, "b": 6.613, "c": 9.396}, "sites": [["Ti", "2a", 0, 0, 0], ["Ta", "2b", 0.5, 0, 0.2356], ["Nb", "2a", 0, 0, 0.4906], ["Nb", "2b", 0.5, 0, 0.7494], ["Nb", "4d", 0, 0.2461, 0.7439], ["Nb", "4e", 0.5, 0.2436, 0.4929]], "relaxed_in": "r²SCAN", "starting_structure": "a calculated one from the Alexandria database"}, "ground_state": {"method": "r²SCAN", "program": "dft", "energy_above_hull_meV_per_atom": 16, "magnetic_order": "ferromagnetic", "kind_of_order_is_decided_in_this_method": false}, "notes_on_the_results": {"notes": ["The plasma frequency is 6.72 eV along b, 5.56 along a and 5.32 along c, with a root mean square of 5.90.", "The resistivity times λ is 5.00 × 10⁻¹⁶ Ω m² along b, 7.56 along a and 7.73 along c, with a harmonic mean of 6.50.", "The mean plasma frequency is 4.34 eV for the majority spin and 3.99 eV for the minority spin, which add in squares. In these sums the two spins have 0.74 and 0.64 states per eV and atom, with root-mean-square velocities of 4.19 and 4.14 × 10⁵ m/s. With one relaxation time, the current's spin polarisation is 8%, in favour of the majority spin.", "The remaining notes are on the crystal's structure and ground state.", "The magnetic order is undecided, since the lowest states are too close to rank with confidence. DFT often gives a metal weak moments that the real one lacks, so this one's may not be real."]}, "run_times": {"this_property": ["r²SCAN single point with band energies, 9 runs (8 atoms, 648 k-points, spin-polarised): from 27 s (bands at 96 k-points) to 61 s (bands at 320 k-points) on 16 vCPUs (AMD EPYC), summing to 6.8 min.", "BoltzTraP2, band interpolation and Boltzmann transport, 4 runs (8 atoms, 20 bands): from 12 s (96 irreducible k-points) to 28 s (1,658 irreducible k-points) on 4 vCPUs (AMD EPYC), summing to 65 s.", "Together these used 1.9 vCPU-hours."]}}